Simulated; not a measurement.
{"formula": "Mo2CrRh9", "space_group": "P4/mmm", "property": "plasma frequency and Fermi velocity", "method": {"name": "r²SCAN", "program": "The DFT code and BoltzTraP2 26.3.1", "known_error": "In our tests on 28 metals, its plasma frequencies missed the measured ones by 13% in the median and were mostly too high, most of all in the magnets Fe and FeSn, at 1.7 and 2.6 times the measured."}, "notes": ["BoltzTraP2 interpolated the bands from 5325 irreducible k-points. The sums over the Fermi surface are at 300 K, without spin–orbit coupling. The plasma frequency is Drude's, unscreened. All electrons are taken to have one mean free path λ, which isn't calculated. Correlations that make electrons heavier are left out.", "These are the figures of the magnetic order that is given, and can change much with that order.", "The remaining notes are on the crystal's structure and ground state.", "r²SCAN puts the magnetic metals Cr, Fe and Co too low in energy beside many of their compounds, so one that has been made can seem unstable, most of all where that element is among its competing phases.", "r²SCAN can give a metal moments that are too large, or that the real one lacks, and can choose the wrong order."], "caution": "The crystal's structure or ground state is in some doubt; see the notes after the results.", "structure": {"cell": {"a": 3.823, "c": 11.44}, "sites": [["Mo", "2g", 0, 0, 0.328], ["Cr", "1a", 0, 0, 0], ["Rh", "1c", 0.5, 0.5, 0], ["Rh", "2e", 0, 0.5, 0.5], ["Rh", "2h", 0.5, 0.5, 0.3344], ["Rh", "4i", 0, 0.5, 0.1692]], "relaxed_in": "r²SCAN", "starting_structure": "a calculated one from the Alexandria database"}, "values": {"plasma_frequency_eV": 4.94, "rms_fermi_velocity_1e5_m_per_s": 4.23, "resistivity_times_mean_free_path_1e-16_ohm_m2": 9.5, "lowest_plasma_frequency_eV": 4.04, "highest_plasma_frequency_eV": 5.33, "resistivity_times_mean_free_path_along_best_axis_1e-16_ohm_m2": 8.03, "resistivity_times_mean_free_path_along_worst_axis_1e-16_ohm_m2": 15.0, "spin_polarisation_of_current_percent": -6}, "ground_state": {"method": "r²SCAN", "program": "dft", "energy_above_hull_meV_per_atom": 23, "magnetic_order": "ferromagnetic", "kind_of_order_is_decided_in_this_method": false}, "notes_on_the_results": {"notes": ["The plasma frequency is 5.33 eV in the ab plane and 4.04 along c, with a root mean square of 4.94.", "The resistivity times λ is 8.03 × 10⁻¹⁶ Ω m² in the ab plane and 15.0 along c, with a harmonic mean of 9.50.", "The mean plasma frequency is 3.38 eV for the majority spin and 3.60 eV for the minority spin, which add in squares. In these sums the two spins have 0.46 and 0.26 states per eV and atom, with root-mean-square velocities of 3.64 and 5.11 × 10⁵ m/s. With one relaxation time, the current's spin polarisation is 6%, in favour of the minority spin.", "The remaining notes are on the crystal's structure and ground state.", "The magnetic order is undecided, since the lowest states are too close to rank with confidence."]}, "run_times": {"this_property": ["r²SCAN single point with band energies, 32 runs (12 atoms, 648 k-points, spin-polarised): from 17 s (bands at 355 k-points) to 71 s (bands at 320 k-points) on 16 vCPUs, summing to 19 min.", "BoltzTraP2, band interpolation and Boltzmann transport, 5 runs (12 atoms): from 7 s (30 bands, 56 irreducible k-points) to 47 s (31 bands, 1,944 irreducible k-points) on 4 vCPUs (AMD EPYC), summing to 92 s.", "BoltzTraP2, band interpolation and Boltzmann transport (12 atoms, 31 bands, 5,325 irreducible k-points): 2.4 min on 32 vCPUs (Intel Xeon).", "Together these used 6.4 vCPU-hours."]}}